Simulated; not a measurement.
{"material": "Pca2₁ HfO₂(100) on I4/mmm WSi₂(001)", "what": "A dielectric film's permittivity, and the inverse capacitance of its ideal interface, calculated in r²SCAN+rVV10", "check_against_measurements": "The interface capacitance from this method failed its check against measurements, so it is only an ideal, abrupt interface's and shouldn't be taken for a real device's. On six measured capacitors it did worse than guessing, being about 60 m²/F too low for two of amorphous Al₂O₃, for which sapphire stood in, and from 7 too low to 9 too high for the others. The permittivities were far better than guessing, but also missed the bars that were set beforehand: the static one through a few crystals with soft modes, and the electronic one narrowly.", "cell": {"method": "Both lattices are from r²SCAN+rVV10 in VASP, and the electrode is strained to fit the film. This is the pair's smallest fit, whose faces needn't be those that would grow. The learned potential PET-MAD, with D3's dispersion, relaxed 32 placings and chose the endings and how the two lie. r²SCAN+rVV10 in our DFT code then relaxed the stack to 0.01 eV/Å, within any symmetry that it nearly had, and with the electrode's last 3 Å held where that potential left it. The DFT runs have no spin. It wasn't searched for unstable modes, and nothing tests whether the two would react.", "film": {"bulk_lattice_lengths_A": [5.223, 5.015, 5.037], "atoms": 108, "thickness_between_outer_atoms_A": 23.1, "plane_at_the_interface_before_relaxing": "2 O"}, "electrode": {"bulk_lattice_lengths_A": [3.204, 3.204, 7.795], "atoms": 45, "thickness_between_outer_atoms_A": 10.5, "plane_at_the_interface_before_relaxing": "5 Si", "strain_in_the_plane": "−0.6% and −1.0%"}, "shortest_distance_across": "1.72 Å, from the electrode's Si to the film's O"}, "definitions": "The permittivity is along the film's normal. For a film of thickness t, 1/C per area is t/(ε ε₀) plus this one interface's inverse capacitance, and a capacitor's other interface adds its own. t counts from where the film would begin if all its atoms had the density of its middle, and each Å by which that plane is moved into the film adds 11.29/ε m²/F. A negative value only means that the film acts thinner than t. The added oxide thickness is the same quantity in Å of SiO₂. The electrode's imperfect screening is included. A small part of that, the Fermi level's rise within its bands, was worked out from its levels outside the program. Here t counts from 1.26 Å above the electrode's highest atom. Our DFT code's own output counts t from the input's dielectric_boundary, midway between the two sides, and lacks that small part, so it prints another value.", "with_relaxed_ions": {"method": "r²SCAN+rVV10, on 4×4 k-points with 0.15 eV of Gaussian smearing. A charged sheet over the film draws in 3×10¹² electrons per cm², and the values come from a straight line through the potential's change in the film. The ions relax in its field, at 0 K, with the film free along its normal and in shear but clamped in its plane. Constant forces cancel those that the first relaxation left.", "program": "Our DFT code (PAW, 500 eV)", "known_error": "The permittivity was a median of 4% from measurements at room temperature, on 39 crystals, but four of the five measured above 30 came out 18 to 110% too high. The inverse capacitance failed its check, and in trials on about 40 stacks a thicker film, a tighter relaxation or an electrode's finer k-mesh moved it by up to 0.8 m²/F, but for one that then fell into another structure.", "errors_from_the_lines_bend_and_any_leak_alone": {"permittivity": 0.1, "inverse_capacitance_m2_per_F": 0.04}, "static_permittivity": 18.5, "inverse_interface_capacitance_m2_per_F": 0.2, "added_oxide_thickness_A": 0.1}, "with_frozen_ions": {"method": "r²SCAN+rVV10, on 4×4 k-points with 0.15 eV of Gaussian smearing. A charged sheet over the film draws in 3×10¹² electrons per cm², and the values come from a straight line through the potential's change in the film. The ions are frozen.", "program": "Our DFT code (PAW, 500 eV)", "known_error": "The permittivity was 5% too high on average, against 36 measured crystals. This inverse capacitance wasn't compared with measurements. A k-mesh twice as fine moved it by up to 0.3 m²/F on ten electrodes. VASP repeated it within 0.5 on five of the six stacks that had a value in both codes.", "errors_from_the_lines_bend_and_any_leak_alone": {"permittivity": 0.02, "inverse_capacitance_m2_per_F": 0.1}, "electronic_permittivity": 4.63, "inverse_interface_capacitance_m2_per_F": 0.4, "added_oxide_thickness_A": 0.1}, "bulk_crystal": {"method": "The dielectric response of the film's bulk crystal in r²SCAN+rVV10, along the film's normal, at 0 K and in a fixed cell", "program": "our DFT code", "known_error": "Against measurements, the electronic value was 5% too high on average (41 crystals). The static one was a median of 5% off (43), but up to 60% too high where a mode is soft, and over three times too high in rutile.", "pressure_at_this_lattice_GPa": 0.8, "static_permittivity": 18.5, "electronic_permittivity": 4.67}, "structure": {"about": "As relaxed above. The first 108 atoms are the film's.", "cell_in_the_plane_A": [[5.015, 5.037], [-5.015, 5.037]], "symbols": "O O Hf Hf O O O O Hf Hf O O O O Hf Hf O O O O Hf Hf O O O O Hf Hf O O O O Hf Hf O O O O Hf Hf O O O O Hf Hf O O O O Hf Hf O O O O Hf Hf O O O O Hf Hf O O O O Hf Hf O O O O Hf Hf O O O O Hf Hf O O O O Hf Hf O O O O Hf Hf O O O O Hf Hf O O O O Hf Hf O O Si W Si Si W Si Si W Si Si W Si Si W Si Si W Si Si W Si Si W Si Si W Si Si W Si Si W Si Si W Si Si W Si Si W Si Si W Si", "positions_A": "0.00 8.95 41.12; -2.57 6.26 40.93; 1.18 2.64 40.19; -1.24 5.09 40.01; 2.70 3.53 39.32; 0.07 1.37 39.08; 0.09 3.88 38.53; -2.28 5.97 38.20; -1.22 7.65 37.60; -3.85 5.11 37.29; 2.16 3.38 36.70; -0.20 6.39 36.31; -0.21 8.90 35.97; -2.86 5.87 35.53; 1.14 2.61 34.97; -1.21 5.12 34.65; 2.81 3.33 34.09; 0.15 1.35 33.62; 0.16 3.87 33.38; -2.20 5.84 32.88; -1.21 7.65 32.35; -3.88 5.13 32.02; 2.12 3.31 31.48; -0.23 6.39 30.97; -0.24 8.91 30.78; -2.90 5.83 30.26; 1.13 2.61 29.73; -1.20 5.13 29.40; 2.83 3.31 28.87; 0.16 1.35 28.35; 0.16 3.87 28.16; -2.19 5.83 27.64; -1.21 7.65 27.11; -3.88 5.14 26.77; 2.12 3.32 26.24; -0.24 6.39 25.73; -0.23 8.91 25.53; -2.89 5.84 25.02; 1.13 2.62 24.49; -1.20 5.15 24.15; 2.81 3.32 23.61; 0.14 1.35 23.16; 0.16 3.88 22.86; -2.21 5.88 22.39; -1.21 7.66 21.84; -3.89 5.12 21.57; 2.18 3.39 20.91; -0.20 6.43 20.51; -0.24 8.96 20.12; -2.88 5.91 19.76; 1.05 2.51 19.34; -1.24 5.16 18.90; 2.44 3.38 18.11; -0.37 1.72 18.05; 0.00 3.92 41.12; 2.45 6.26 40.93; 1.18 7.67 40.19; 3.77 5.09 40.01; -2.32 3.53 39.32; 0.07 6.41 39.08; 0.09 8.92 38.53; 2.73 5.97 38.20; -1.22 2.62 37.60; 1.16 5.11 37.29; -2.85 3.38 36.70; -0.20 1.35 36.31; -0.21 3.87 35.97; 2.15 5.87 35.53; 1.14 7.65 34.97; 3.81 5.12 34.65; -2.20 3.33 34.09; 0.15 6.39 33.62; 0.16 8.90 33.38; 2.82 5.84 32.88; -1.21 2.61 32.35; 1.13 5.13 32.02; -2.90 3.31 31.48; -0.23 1.35 30.98; -0.24 3.87 30.78; 2.12 5.83 30.26; 1.13 7.65 29.73; 3.81 5.13 29.39; -2.19 3.31 28.87; 0.16 6.39 28.35; 0.16 8.91 28.16; 2.82 5.83 27.64; -1.21 2.61 27.11; 1.13 5.14 26.78; -2.90 3.31 26.25; -0.24 1.35 25.74; -0.23 3.88 25.53; 2.11 5.85 25.03; 1.13 7.65 24.49; 3.79 5.13 24.16; -2.20 3.34 23.64; 0.15 6.40 23.11; 0.13 8.92 22.88; 2.80 5.86 22.43; -1.23 2.61 21.87; 1.14 5.17 21.49; -2.92 3.33 21.06; -0.17 1.36 20.61; -0.20 3.90 20.21; 2.23 5.91 19.78; 1.20 7.70 19.21; 3.70 5.03 18.75; -2.27 3.52 18.48; 0.42 6.22 17.98; 1.15 6.19 6.00; -2.85 3.17 7.30; 1.16 6.19 8.55; -2.85 3.17 9.86; 1.16 6.18 11.17; -2.86 3.16 12.49; 1.16 6.18 13.78; -2.85 3.12 15.05; 0.96 6.12 16.36; -1.85 5.18 6.00; -0.85 7.20 7.30; -1.85 5.18 8.55; -0.84 7.20 9.86; -1.85 5.18 11.16; -0.85 7.20 12.46; -1.84 5.15 13.79; -0.86 7.23 14.97; -1.86 5.23 16.34; 2.16 3.17 6.00; 3.16 5.18 7.30; 2.16 3.17 8.55; 3.17 5.18 9.86; 2.16 3.17 11.17; 3.17 5.18 12.48; 2.14 3.18 13.77; 3.15 5.22 15.21; 2.25 3.21 16.37; -0.85 2.16 6.00; 0.15 4.17 7.30; -0.85 2.16 8.55; 0.15 4.17 9.86; -0.85 2.16 11.18; 0.15 4.17 12.47; -0.84 2.13 13.79; 0.15 4.13 15.10; -0.71 2.11 16.39; 0.15 9.21 6.00; -3.86 6.19 7.30; 0.15 9.21 8.55; -3.85 6.19 9.86; 0.15 9.22 11.17; -3.85 6.18 12.48; 0.17 9.23 13.82; -3.82 6.18 15.03; 0.17 9.15 16.50"}, "run_times": ["structure search with the learned potential PET-MAD and D3 (153 atoms): 225 s on 16 vCPUs (Intel Xeon).", "r²SCAN+rVV10 relaxation of the stack in our DFT code (153 atoms): 847 s on 32 vCPUs (AMD EPYC).", "r²SCAN+rVV10 gating of the stack with frozen ions in our DFT code (153 atoms): 802 s on 32 vCPUs (AMD EPYC).", "r²SCAN+rVV10 gating of the stack with relaxed ions in our DFT code (153 atoms): 3,876 s on 60 vCPUs (Intel Xeon).", "r²SCAN+rVV10 dielectric response of the bulk crystal in our DFT code (12 atoms): 57 s on 16 vCPUs (AMD EPYC)."]}